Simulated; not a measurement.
{"material": "amorphous SiO₂/largely crystalline HfO₂ with an oxide layer of 50% Na and 50% Tc, at 10.9×10¹⁴ cations/cm²", "family": "thinner and thicker dipole layers between amorphous silica and largely crystalline hafnia", "design": {"dopant": "Na", "codopant": "Tc", "share": 50, "cations": 12}, "added_cations_1e14_per_cm2": {"Na": 5.44, "Tc": 5.44}, "method": "Learned potentials made this structure. NEP89 quenched the two films, and PET-MAD relaxed them, and then, with every mass set to 25 u, melted the middle of the stack at 5000 K, held it at 3200 K for 4.5 ps, cooled it to 1400 K in 9 ps and then to 100 K, and relaxed it. r²SCAN at 500 eV (PAW, Γ point, dipole correction) then relaxed it for up to 12 steps, towards 0.12 eV/Å. Atoms tagged 0 stayed where the potentials put them, and those tagged 2 moved as one body. The undoped stacks' and crystalline oxides' values were calculated beforehand in the DFT code, with the same PAW files. A threshold shift is the vacuum step of a blank, which is the same stack with a layer of HfO₂, less this stack's. In trials with Tc alone, at eight cations a cell, no chain of bonds joined the silica to the hafnia in 8 of 11 cells. The shift of such a cell is that of two separate faces with the oxide between them, and not of a bonded gate stack. The blank's layer has as many cations as this one. What HSE06 adds to the blank is taken from a blank with eight. No cell was tested for whether bonds still join the silica to the hafnia.", "check_against_measurements": "At this dose the method failed its check. With La, Al and Y, mean shifts from the blank were 0.37 V off, where predicting no shift gives 0.29, though the three came out in the measured order. From the stack with no layer, which wasn't the check's zero, they were 0.20 V off. The measured values were interpolated or scaled from other doses, and the other elements and quantities are unchecked at this one. No measured shift was compared for Na. No measured shift was compared for Tc.", "limits": "There is no silicon channel, gate metal or fixed charge, and the layer was put at the interface by hand. The potentials have no explicit long-range electrostatics. PET-MAD's energies favour large dipoles more than r²SCAN's do, so it probably exaggerates differences between layers. The slab's free faces can set its gap. The melt's height is fixed by an assumed volume for each oxide, which the added thickness mostly repeats.", "note": "This is one small glass. Its step scatters from glass to glass by 0.6 to 1.2 V, depending on the layer, so only the mean of many is a prediction. A state's shares are as the DFT code divides it among the atoms, and another division would give other shares.", "zero_of_the_shifts": "The blank only adds HfO₂ to HfO₂, which should shift nothing, yet its vacuum step lies 0.41 ± 0.05 V from that of the stack with no layer, for an unknown cause. So the zero of these shifts is unsure by about that much, and those from the blank were mostly more negative than the measured ones.", "r2SCAN": {"vacuum_step_hafnia_less_silica_eV": -0.743, "slab_gap_eV": 0.513, "highest_filled_state_shares": {"Si": 0.05, "O": 0.93, "Hf": 0.0, "Na": 0.01, "Tc": 0.0}, "lowest_empty_state_shares": {"Si": 0.01, "O": 0.51, "Hf": 0.01, "Na": 0.0, "Tc": 0.48}, "threshold_shift_V": -0.761, "largest_force_left_eV_per_angstrom": 0.448, "dopants": {"Na": {"effective_coordination_number": 3.62, "oxygen_bond_angstrom": 2.316, "share_of_its_oxygens_on_Si": 0.61, "share_of_its_oxygens_on_Hf": 0.0}, "Tc": {"effective_coordination_number": 3.9, "oxygen_bond_angstrom": 1.708, "share_of_its_oxygens_on_Si": 0.12, "share_of_its_oxygens_on_Hf": 0.25}}, "Si_O_Si_bridges": 44, "oxygens_on_one_Si": 8, "O_O_bonds": 0}, "structure_from_the_learned_potentials": {"cell_angstrom": [10.5, 10.5, 32.0], "elements": "Si O Si O O O O O O Si O O Si O O O Si O O O Si O O O Si O O O O O Si O Si Si Si Si Si Si O O O O O Si Si O O O Si O O Si O Si Si O O Si O Si O O O O Si O O O O O Si O O Hf O O O O O O O O Hf Hf O Hf O O Hf O O O O O O O O O Hf Hf Hf Hf Hf Hf Hf O Hf O O O O O Hf Hf Hf Hf O O O Hf O O O Hf O O O Hf O O O O O Hf Hf O O O O Hf O Hf O O O Na Na Na O O Na O O O Tc O O O O Tc Tc Na O Na O O O O O Tc O O Tc Tc O O O O O O", "tags": "001010011000010001111111000001010000111000110110110101100110010001101110211221221112112121212112221212111221111211212211222211222212122112121221111111111111111111111111111111111111", "positions_angstrom": [[4.132, 8.754, 5.864], [2.688, 8.373, 5.162], [8.432, 10.103, 13.042], [7.721, 10.191, 6.225], [8.181, 8.668, 12.282], [3.812, 10.216, 6.472], [1.936, 1.716, 5.982], [6.922, 2.338, 10.418], [3.631, 8.624, 12.642], [5.612, 3.394, 6.576], [0.353, 2.418, 8.072], [10.269, 0.332, 6.578], [8.254, 7.881, 8.399], [9.534, 2.834, 10.247], [8.756, 3.938, 7.834], [3.432, 5.638, 8.282], [9.342, 2.672, 8.665], [0.666, 0.913, 10.571], [1.998, 6.697, 12.105], [5.346, 0.112, 9.007], [3.498, 7.278, 11.753], [4.288, 2.358, 10.176], [0.325, 9.796, 16.545], [1.191, 6.349, 9.696], [0.407, 1.832, 6.534], [3.043, 1.366, 8.251], [9.001, 9.326, 8.382], [4.945, 4.82, 6.152], [0.233, 7.231, 5.483], [0.934, 8.778, 10.839], [9.237, 6.753, 5.922], [3.451, 7.531, 10.099], [8.638, 3.799, 6.207], [2.546, 6.866, 8.907], [3.883, 5.871, 6.727], [1.753, 7.31, 6.009], [0.825, 7.155, 11.084], [0.187, 9.102, 15.021], [3.053, 10.429, 10.365], [9.83, 2.774, 5.706], [2.514, 5.866, 5.832], [5.71, 3.415, 8.18], [7.291, 6.158, 12.041], [1.655, 10.229, 11.093], [7.04, 8.724, 6.006], [5.628, 4.653, 10.49], [9.757, 9.957, 14.036], [8.46, 1.379, 8.187], [5.734, 3.159, 9.822], [8.884, 0.626, 11.799], [4.424, 7.41, 6.752], [8.301, 7.257, 11.492], [5.634, 8.903, 5.202], [5.902, 5.231, 11.997], [9.977, 1.7, 11.315], [9.16, 6.843, 7.545], [8.917, 5.226, 5.494], [4.068, 0.847, 9.47], [7.978, 7.49, 9.912], [3.354, 1.25, 6.683], [6.888, 8.104, 7.527], [9.855, 6.755, 11.604], [7.098, 3.296, 5.91], [4.581, 2.198, 6.171], [8.854, 0.055, 7.337], [1.836, 0.013, 12.674], [3.686, 10.448, 14.618], [1.863, 7.658, 7.629], [5.992, 4.164, 13.15], [4.679, 6.314, 12.188], [2.796, 9.609, 13.655], [8.114, 7.74, 5.259], [9.095, 1.486, 26.784], [6.723, 1.518, 21.47], [1.247, 8.646, 19.144], [6.286, 1.483, 26.834], [9.096, 4.988, 26.782], [5.553, 3.229, 21.188], [1.356, 3.234, 25.022], [3.851, 8.484, 26.785], [2.737, 8.482, 23.169], [7.986, 4.973, 23.197], [6.857, 8.691, 21.376], [10.39, 10.232, 26.411], [8.036, 3.28, 21.24], [4.118, 3.216, 22.675], [3.846, 1.49, 26.78], [2.768, 10.224, 21.192], [7.723, 1.485, 25.311], [5.243, 1.472, 22.934], [3.887, 6.734, 24.825], [5.243, 8.285, 22.552], [9.102, 8.486, 26.784], [5.579, 10.302, 21.14], [2.375, 3.104, 17.418], [3.843, 4.988, 26.786], [6.285, 4.984, 26.835], [3.881, 3.241, 24.825], [6.772, 4.855, 21.589], [5.14, 6.735, 26.411], [1.403, 8.47, 21.522], [2.475, 4.986, 25.309], [9.428, 3.219, 22.702], [9.32, 6.746, 22.667], [3.993, 6.682, 22.72], [6.606, 3.235, 25.021], [10.393, 6.735, 26.406], [10.471, 5.002, 22.897], [10.491, 8.468, 22.994], [7.991, 1.48, 23.137], [2.736, 1.456, 23.157], [9.132, 3.234, 24.827], [1.416, 4.973, 21.424], [1.471, 1.477, 21.54], [7.723, 4.985, 25.31], [4.136, 10.211, 22.63], [9.135, 10.233, 24.827], [1.036, 4.985, 26.832], [7.273, 6.581, 16.076], [9.412, 10.258, 22.719], [1.036, 1.484, 26.838], [6.292, 8.486, 26.836], [6.609, 10.234, 25.019], [5.135, 3.235, 26.409], [7.639, 9.258, 16.521], [5.262, 5.048, 22.933], [6.611, 6.736, 25.024], [5.143, 10.233, 26.409], [1.359, 10.235, 25.022], [3.886, 10.232, 24.828], [0.177, 6.78, 21.145], [9.136, 6.736, 24.824], [2.669, 6.77, 21.238], [2.478, 8.486, 25.311], [2.472, 1.485, 25.312], [0.048, 1.486, 23.017], [2.7, 4.97, 23.135], [1.362, 6.737, 25.017], [6.89, 5.512, 18.62], [10.386, 3.234, 26.411], [0.793, 5.233, 16.582], [7.728, 8.485, 25.312], [1.042, 8.483, 26.834], [0.295, 3.173, 21.161], [4.972, 3.555, 18.389], [5.745, 10.131, 15.273], [2.343, 3.388, 9.246], [6.398, 2.049, 12.618], [6.262, 8.179, 19.292], [1.517, 4.514, 13.946], [7.23, 0.208, 9.992], [0.303, 10.243, 21.218], [9.819, 7.737, 15.375], [0.0, 2.56, 12.592], [1.084, 4.142, 17.851], [2.752, 3.196, 21.222], [9.381, 4.097, 14.713], [2.998, 9.951, 17.484], [5.106, 6.041, 20.611], [1.416, 9.94, 18.036], [6.073, 2.38, 17.882], [7.086, 4.521, 15.0], [7.21, 3.122, 16.853], [3.185, 1.654, 15.869], [4.434, 6.596, 17.841], [6.819, 1.625, 19.27], [5.218, 1.218, 16.945], [1.486, 5.026, 19.317], [0.862, 2.208, 15.277], [5.632, 6.568, 19.013], [1.638, 8.729, 14.495], [7.713, 6.724, 21.27], [0.315, 3.379, 14.176], [8.407, 7.752, 16.544], [1.176, 0.88, 18.892], [7.173, 0.206, 13.726], [8.084, 10.282, 21.166], [7.971, 8.545, 23.123], [8.954, 7.449, 18.098], [10.186, 3.231, 18.082]]}, "structure_after_r2SCAN": {"cell_angstrom": [10.5, 10.5, 32.0], "elements": "Si O Si O O O O O O Si O O Si O O O Si O O O Si O O O Si O O O O O Si O Si Si Si Si Si Si O O O O O Si Si O O O Si O O Si O Si Si O O Si O Si O O O O Si O O O O O Si O O Hf O O O O O O O O Hf Hf O Hf O O Hf O O O O O O O O O Hf Hf Hf Hf Hf Hf Hf O Hf O O O O O Hf Hf Hf Hf O O O Hf O O O Hf O O O Hf O O O O O Hf Hf O O O O Hf O Hf O O O Na Na Na O O Na O O O Tc O O O O Tc Tc Na O Na O O O O O Tc O O Tc Tc O O O O O O", "tags": "001010011000010001111111000001010000111000110110110101100110010001101110211221221112112121212112221212111221111211212211222211222212122112121221111111111111111111111111111111111111", "positions_angstrom": [[4.132, 8.754, 5.864], [2.688, 8.373, 5.162], [8.395, 10.13, 13.051], [7.721, 10.191, 6.225], [8.264, 8.721, 12.202], [3.812, 10.216, 6.472], [1.936, 1.716, 5.982], [6.912, 2.334, 10.422], [3.542, 8.621, 12.67], [5.612, 3.394, 6.576], [0.353, 2.418, 8.072], [10.269, 0.332, 6.578], [8.254, 7.881, 8.399], [9.533, 2.843, 10.247], [8.756, 3.938, 7.834], [3.432, 5.638, 8.282], [9.342, 2.672, 8.665], [0.517, 0.758, 10.366], [1.938, 6.697, 12.099], [5.32, 0.074, 9.07], [3.446, 7.276, 11.771], [4.289, 2.349, 10.186], [0.082, 9.741, 16.635], [1.217, 6.246, 9.672], [0.407, 1.832, 6.534], [3.043, 1.366, 8.251], [9.001, 9.326, 8.382], [4.945, 4.82, 6.152], [0.233, 7.231, 5.483], [0.888, 8.671, 10.652], [9.237, 6.753, 5.922], [3.419, 7.536, 10.114], [8.638, 3.799, 6.207], [2.546, 6.866, 8.907], [3.883, 5.871, 6.727], [1.753, 7.31, 6.009], [0.784, 7.076, 11.026], [0.117, 9.098, 15.072], [2.988, 10.433, 10.352], [9.83, 2.774, 5.706], [2.514, 5.866, 5.832], [5.71, 3.415, 8.18], [7.227, 6.22, 12.057], [1.544, 10.137, 10.942], [7.04, 8.724, 6.006], [5.625, 4.667, 10.474], [9.61, 9.931, 14.158], [8.46, 1.379, 8.187], [5.735, 3.166, 9.82], [8.971, 0.76, 11.97], [4.424, 7.41, 6.752], [8.28, 7.265, 11.476], [5.634, 8.903, 5.202], [5.872, 5.236, 11.996], [10.054, 1.689, 11.255], [9.16, 6.843, 7.545], [8.917, 5.226, 5.494], [4.043, 0.839, 9.482], [7.952, 7.478, 9.898], [3.354, 1.25, 6.683], [6.888, 8.104, 7.527], [9.815, 6.696, 11.555], [7.098, 3.296, 5.91], [4.581, 2.198, 6.171], [8.854, 0.055, 7.337], [1.604, -0.12, 12.535], [3.616, 10.699, 14.327], [1.863, 7.658, 7.629], [5.932, 4.116, 13.096], [4.622, 6.302, 12.189], [2.687, 9.707, 13.563], [8.114, 7.74, 5.259], [8.151, 1.151, 26.798], [5.815, 1.174, 21.502], [0.703, 8.413, 19.152], [5.342, 1.149, 26.848], [8.152, 4.654, 26.795], [4.643, 2.853, 21.191], [0.412, 2.9, 25.036], [2.908, 8.15, 26.799], [1.792, 8.159, 23.183], [7.032, 4.64, 23.191], [5.946, 8.358, 21.372], [9.446, 9.898, 26.424], [7.136, 2.953, 21.23], [3.194, 2.885, 22.668], [2.902, 1.156, 26.794], [1.877, 9.893, 21.206], [6.78, 1.151, 25.325], [4.318, 1.139, 22.958], [2.943, 6.399, 24.839], [4.301, 7.924, 22.498], [8.158, 8.152, 26.798], [4.672, 9.979, 21.155], [1.847, 2.798, 17.553], [2.899, 4.654, 26.799], [5.341, 4.649, 26.849], [2.937, 2.907, 24.839], [5.859, 4.507, 21.528], [4.196, 6.4, 26.424], [0.487, 8.129, 21.54], [1.531, 4.652, 25.323], [8.497, 2.894, 22.717], [8.386, 6.406, 22.672], [3.024, 6.379, 22.773], [5.662, 2.901, 25.035], [9.449, 6.4, 26.42], [9.54, 4.679, 22.91], [9.565, 8.125, 23.005], [7.064, 1.158, 23.154], [1.814, 1.126, 23.16], [8.188, 2.899, 24.841], [0.496, 4.643, 21.446], [0.546, 1.15, 21.549], [6.779, 4.651, 25.324], [3.225, 9.885, 22.645], [8.191, 9.899, 24.84], [0.093, 4.651, 26.846], [7.84, 5.731, 15.76], [8.498, 9.914, 22.735], [0.092, 1.149, 26.852], [5.348, 8.152, 26.85], [5.666, 9.9, 25.032], [4.192, 2.901, 26.422], [7.349, 8.399, 16.173], [4.295, 4.79, 22.763], [5.667, 6.402, 25.038], [4.199, 9.899, 26.423], [0.416, 9.901, 25.036], [2.942, 9.897, 24.841], [-0.72, 6.446, 21.156], [8.192, 6.402, 24.838], [1.808, 6.424, 21.22], [1.535, 8.152, 25.324], [1.528, 1.151, 25.325], [-0.884, 1.149, 23.012], [1.756, 4.635, 23.154], [0.418, 6.402, 25.03], [6.646, 5.553, 18.216], [9.442, 2.899, 26.425], [0.126, 4.735, 16.518], [6.784, 8.151, 25.326], [0.099, 8.149, 26.847], [-0.619, 2.859, 21.184], [4.732, 3.326, 18.059], [5.583, 9.893, 15.056], [2.374, 3.445, 9.244], [5.991, 1.919, 12.518], [5.588, 7.941, 19.268], [1.476, 4.503, 14.043], [7.228, 0.201, 10.013], [-0.601, 9.885, 21.221], [9.957, 7.598, 15.292], [0.465, 2.553, 12.316], [0.438, 3.722, 17.858], [1.841, 2.86, 21.224], [9.286, 3.79, 14.206], [2.62, 9.913, 17.838], [4.518, 5.448, 20.032], [0.996, 9.808, 18.223], [5.765, 2.017, 17.8], [7.074, 3.79, 14.918], [7.124, 2.564, 16.934], [2.938, 1.502, 15.972], [4.202, 6.448, 17.38], [6.171, 1.264, 19.306], [4.972, 0.859, 16.811], [0.624, 4.684, 19.303], [0.788, 2.025, 15.062], [5.23, 6.323, 18.697], [1.629, 8.94, 14.615], [6.808, 6.385, 21.246], [0.364, 3.264, 13.984], [8.508, 7.166, 16.328], [0.554, 0.67, 19.119], [7.038, 0.159, 13.614], [7.179, 9.935, 21.197], [7.034, 8.195, 23.133], [8.967, 7.04, 17.927], [9.64, 2.668, 18.038]]}, "run_times": ["melt and quench of 2 cells with the learned potential PET-MAD, 64 runs (180 atoms): 3,535 to 6,091 s each on 4 vCPUs (AMD EPYC).", "r²SCAN relaxation, 128 runs (180 atoms): 208 to 1,401 s each on 16 vCPUs (AMD EPYC, Intel Xeon).", "HSE06 single point (180 atoms): 2,008 s on 16 vCPUs (AMD EPYC)."]}